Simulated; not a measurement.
{"formula": "LaZnPO", "space_group": "P4/nmm", "property": "point defect", "of": {"defect": "La on Zn's site"}, "method": {"name": "r²SCAN supercell at one k-point, searched from several starting structures in PBEsol, corrected for its size, and set against HSE06's band edges", "program": "VASP 6.6.1, with our DFT code for the band edges and the permittivity, and pydefect 0.10.1 for the correction"}, "notes": ["Charges from +1 to −1 were calculated, in a supercell of 64 atoms whose images lie 11.4 Å apart. There, at one mean-value k-point, away from Γ, VASP relaxed ten defect structures with PBEsol, and then, with r²SCAN, the best at each charge that the defect held. A relaxation stops, often at its first step in the second functional, once it is predicted to gain under 4 meV more in the first or 8 meV in the second, and that gain is counted. One that runs out of steps may have up to 50 meV left. The size correction (after Kumagai and Oba) uses a static permittivity of 19 to 26 by axis.", "O₂ is taken as no richer than at 1000 K and 1 bar, and all else is at 0 K.", "Only the nearest neighbours are listed, so longer bonds may be left out."], "caution": "Some of these results are doubtful; see the notes after them.", "structure": {"origin_choice": 2, "cell": {"a": 4.028, "c": 8.94}, "sites": [["La", "2c", 0.25, 0.25, 0.3608], ["Zn", "2a", 0.75, 0.25, 0], ["P", "2c", 0.25, 0.25, 0.8388], ["O", "2b", 0.75, 0.25, 0.5]], "relaxed_in": "r²SCAN", "starting_structure": "a calculated one from the Materials Project"}, "values": {"host_band_gap_eV": 1.43, "stable_charges": [1, 0], "further_charges_may_be_stable": true, "transition_levels": [{"charges": "+1/0", "above_valence_band_eV": 1.43, "below_conduction_band_eV": 0.01, "kind": "shallow donor"}], "formation_energy_with_fermi_level_at_valence_band_top_eV": {"+1": 1.86, "0": 3.29}, "formation_energy_with_fermi_level_in_mid_gap_eV": 2.58, "growth_for_these_energies": {"favours_the_defect": "most", "chemical_potentials_from_elements_at_0_K_eV": {"La": -2.28, "Zn": -0.09}, "in_equilibrium_with": ["solid La₂O₃ from the Materials Project", "solid LaP from the Materials Project", "solid LaZn₁₃ from the Materials Project"]}, "opposite_growth": {"chemical_potentials_from_elements_at_0_K_eV": {"La": -3.85, "Zn": 0.0}, "in_equilibrium_with": ["elemental Zn", "solid Zn₃P₂ from the Materials Project", "solid LaPO₄ from the Materials Project"], "adds_to_formation_energy_eV": 1.66}}, "ground_state": {"method": "r²SCAN", "program": "our DFT code", "energy_above_hull_meV_per_atom": 0, "magnetic_order": "none"}, "notes_on_the_results": {"notes": ["Aligned by the mean electrostatic potential, HSE06's valence-band top lies 0.29 eV below r²SCAN's, and its conduction-band bottom 0.22 eV above r²SCAN's, whose gap is 0.93 eV with the supercell's settings. Unless it is said below, a deep level stays put while those edges move, so its depth changes by that edge's shift.", "The level (+1/0) is shallow: no deeper state of its electron was found by a search that began in PBEsol, and a hydrogen-like model with a calculated band mass of 0.27 free-electron masses binds it by under 0.01 eV.", "At a charge of +1, it has 4 P at 2.68 to 2.71 Å and 4 Zn at 3.04 Å, where Zn had 4 P at 2.48 Å and 4 Zn at 2.85 Å.", "Where La has a partly filled d or f shell, its levels are less sure, since r²SCAN misplaces such a shell. Much of the conduction-band bottom lies on La, whose 4f levels r²SCAN misplaces, so the defect's levels are less sure than usual. At a charge of −1 the extra electrons spread widely from each of the search's usual starting structures that settled in PBEsol, whose conduction band lies too low. So three distorted starting structures were relaxed again at a k-point where that band lies 0.67 eV higher. None gave a settled structure with those electrons localised in the gap. A DX centre isn't ruled out.", "With the Fermi level at the valence-band top, the formation energy is 5.40 eV at a charge of −1. By these runs that charge is never stable, and in a larger cell the defect may not keep it.", "The remaining notes are on the crystal's structure and ground state.", "At its size, the gap in r²SCAN is typically 20 to 40% too narrow, by our tests, and can be under half the real one."], "on_the_method": {"known_error": "This sort of defect wasn't checked systematically, but donors' levels deeper than 0.1 eV were 0.4 eV from measured ones on average, and anion vacancies' 0.6 eV; formation energies were 0.5 eV off for Schottky and Frenkel pairs, nearly all in halides, and a like calculation of neutral oxygen vacancies was 0.8 eV off."}}, "run_times": {"this_property": ["Our DFT code, r²SCAN single point (8 atoms, 64 k-points): 7 s on 4 vCPUs (AMD EPYC).", "Our DFT code, HSE06 single point with band energies (8 atoms, 147 k-points, bands at 2 k-points): 52 s on 16 vCPUs (AMD EPYC).", "Our DFT code, r²SCAN single point with band energies (8 atoms, 128 k-points, bands at 4 k-points): 7 s on 4 vCPUs (AMD EPYC).", "Our DFT code, r²SCAN DFPT Γ-point phonons, permittivity and Born charges with their ground state (8 atoms, 144 k-points, 486-point k-mesh for the density and further k-points of its own for the field's response): 33 s on 16 vCPUs (AMD EPYC).", "pydefect, finite-size charge corrections, 10 runs: 2 to 3 s each on 4 vCPUs (AMD EPYC), summing to 22 s.", "Its runs, timed or not, include those on the perfect crystal, and any on an element, but not those behind its hull of competing phases."]}}